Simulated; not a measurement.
{"formula": "Cs2Pa3IrO12", "space_group": "C2/m", "property": "refractive index and optical absorption", "method": {"name": "r²SCAN by independent particles, moved to HSE06's gap, without excitons, local fields, phonons or spin–orbit coupling", "program": "dft", "known_error": "In our test on PbTe, whose gap spin–orbit coupling nearly closes, this method falsely made it a solar cell of 28% efficiency."}, "notes": ["Spin–orbit coupling, which is left out, may change the gap and this spectrum.", "The onsets share the error of HSE06's gap. In our one test on a magnet of a 4d or 5d metal HSE06's gap was about 2 eV wider than the measured one, and in 44 magnetic insulators of 3d metals it missed by 0.7 eV on average.", "The remaining notes are on the crystal's structure and ground state.", "Few compounds of Pa have been made, so a missing competing phase is likelier than usual.", "With spin–orbit coupling a gap in r²SCAN is usually too narrow, so it needn't be nearer the real one than the gap without.", "The magnetic orders were compared without spin–orbit coupling, which is strong on Ir, and can change which is lowest.", "r²SCAN can choose the wrong magnetic order, or give one to a crystal that really has none."], "caution": "Some of these results are doubtful; see the notes after them.", "structure": {"cell": {"a": 13.43, "b": 8.06, "c": 7.832, "beta": 124.3}, "sites": [["Cs", "4i", 0.3503, 0, 0.0668], ["Pa", "2a", 0, 0, 0], ["Pa", "4f", 0.25, 0.25, 0.5], ["Ir", "2c", 0, 0, 0.5], ["O", "4i", 0.0521, 0, 0.7849], ["O", "4i", 0.3171, 0, 0.573], ["O", "8j", 0.1139, 0.1639, 0.565], ["O", "8j", 0.1338, 0.1902, 0.1826]], "relaxed_in": "r²SCAN", "starting_structure": "a calculated one from the Alexandria database"}, "values": {"refractive_index_at_long_wavelengths": 2.25, "electronic_permittivity": 5.05, "refractive_index_at_589_nm": 2.31, "refractive_index_at_589_nm_by_polarisation": {"nearly perpendicular to the ab plane": 2.06, "along b": 2.37, "at 6° from a": 2.51}, "birefringence_at_long_wavelengths": 0.206, "birefringence_at_589_nm": 0.449, "abbe_number": null, "onset_of_direct_absorption_at_1_per_μm_eV": 1.21, "onset_above_band_gap_eV": 0.03, "onset_of_direct_absorption_at_10_per_μm_eV": 2.58, "direct_absorption_at_589_nm_per_μm": 7.8, "efficiency_of_an_ideal_solar_cell_0.5_μm_thick_by_direct_absorption_percent": 27.7}, "ground_state": {"method": "r²SCAN", "program": "dft", "energy_above_hull_meV_per_atom": 51, "magnetic_order": "antiferromagnetic"}, "notes_on_the_results": {"notes": ["Spin–orbit coupling takes much of r²SCAN's gap, so this spectrum, which lacks it, may be far from the real one.", "Every transition is moved up by 1.04 eV, which makes the least direct gap 1.21 eV, as in HSE06. The band gap in HSE06 is 1.18 eV, and without phonons nothing is absorbed between the two.", "The transition across r²SCAN's least direct gap is forbidden or nearly so: its Kane energy 2|p|²/m is under 0.01 eV. The first transition at that point whose mean Kane energy is 1 eV or more lies 2.00 eV higher.", "Some polarisation reaches 1 per μm at 1.21 eV, and at 1.89 eV all of them do, a spread of 0.68 eV. The first polarisation lies along b and the last along b, 0° apart. In between, the strongest absorption falls back to 0.74 per μm, at 1.67 eV.", "Up to 8 eV, the mean ε₂, smoothed by 0.1 eV, has peaks of 1.7 at 1.3 eV and 5.0 at 3.3 eV.", "Light of 589 nm lies above the direct gap, so the index there is the real part of a complex one, which we haven't tested and which can change fast with the wavelength. The mean index rises by 0.2304 from 656 to 486 nm, for an Abbe number of 5.6, which doesn't count, since the crystal absorbs at or near those wavelengths.", "Sunlight (AM1.5G) offers 40.8 mA/cm² above the band gap of 1.18 eV, of which a film 500 nm thick on a mirror, with no reflection at its front, absorbs 34.1. With only the radiative loss of a perfect absorber with that gap, a film's efficiency would be 27.7%. That is as uncertain as the absorption near the edge.", "The shift exceeds the gap that it corrects, so the strength of the absorption near the edge is uncertain. Where that absorption is strong, the index is uncertain too, even at long wavelengths. In a magnet one shift for all transitions is crude, and those within an ion's own shell, which colour many such crystals, are missing. With Pa, spin–orbit coupling could lower the edge by anything from almost nothing to about 1.2 eV, and no value from this spectrum is corrected for that. If p, d or f levels of Pa and Ir form a band edge, spin–orbit coupling mixes them, which can brighten a weak or forbidden transition, though not one that parity forbids, and can shrink the spread between polarisations. r²SCAN misplaces the f levels of Pa, so the transitions from or to them are unreliable.", "HSE06 can hold up moments and open a false gap in a compound of a 4d or 5d metal that is really a metal, as many ruthenates and molybdates are.", "The remaining notes are on the crystal's structure and ground state.", "The crystal's relaxation began in space group R-3m with 18 atoms in the primitive cell, and didn't keep that symmetry.", "Against the structure on which the magnetic orders were first compared, the lowest one's relaxation strains the crystal by up to 1.1% and shifts atoms by up to 0.38 Å.", "Without a U, the gap in r²SCAN of a compound with moments on an open d shell can be several times too narrow."]}, "run_times": {"this_property": ["HSE06 single point with band energies (72 atoms, 9 k-points, bands at 2 k-points, spin-polarised): 2.5 h on 32 vCPUs (Intel Xeon).", "r²SCAN single point with independent-particle optics, 2 runs (72 atoms, 128 k-points, spin-polarised): 14 min (1 k-point for the optics, 249 empty bands) and 6.3 h (433 empty bands, k·p interpolation between the k-points) on 32 vCPUs (Intel Xeon).", "Together these used 289 vCPU-hours."]}}